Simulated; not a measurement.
{"formula": "CsBi2CuCl8", "space_group": "P-1", "property": "relaxed structure and formation energy", "method": {"name": "r²SCAN+rVV10", "program": "dft"}, "notes": ["The values with spin–orbit coupling rest on a further run, with no atom moved. All the others leave it out. In our tests on four compounds of Pb, formation energies lay 0.12 eV per atom below measured enthalpies on average without the coupling, and 0.03 below with it.", "The hull is built from a list of measured and predicted phases of these elements, in the same method. Most of those were relaxed by a learned potential and then loosely by DFT, which in a few left the potential's cell as it was.", "In our tests the cohesive energies of 22 transition metals missed by 0.4 eV per atom on average, and a compound carries its elements' errors in proportion.", "Without spin–orbit coupling, which lowers free atoms of Tl, Pb, Bi and Po, the cohesive energy is too high.", "A label such as Cl1 counts that element's sites, in the structure's order.", "The formation energy is relative to bcc Cs, rhombohedral Bi, fcc Cu and Cl₂ molecules.", "Our list of phases has no other structure of this formula, so none was compared.", "r²SCAN binds monovalent Cu in halides too weakly against divalent Cu and the metal, by 0.3 to 0.5 eV for each Cu atom in our tests against measurement. So it makes the real CuCl, CuBr and CuI unstable, and halides with less Cu too stable.", "r²SCAN+rVV10 puts Cu's and Ag's filled d levels too high, so such a compound's gap is typically 1 to 2 eV too narrow, and can close.", "With spin–orbit coupling a gap in r²SCAN+rVV10 is usually too narrow, so it needn't be nearer the real one than the gap without."], "caution": "Some of these results are doubtful; see the notes after them.", "values": {"formation_energy_eV_per_atom": -1.276, "energy_above_hull_meV_per_atom": 86, "cohesive_energy_eV_per_atom": 2.98, "band_gap_eV": 1.8, "gap_is_direct": false, "least_direct_gap_eV": 1.85, "density_g_per_cm3": 4.06, "volume_Å3_per_atom": 30.59, "magnetic_order": "none", "formation_energy_with_spin_orbit_eV_per_atom": -1.205, "band_gap_with_spin_orbit_eV": 1.26, "least_direct_gap_with_spin_orbit_eV": 1.29, "dimensions_of_bonding": 3, "is_polar": false, "nearest_neighbours_Å": {"Cu–Cl": 2.08, "Bi–Cl": 2.58, "Cs–Cl": 3.37}, "neighbours": {"Cs": "8 Cl (6 at 3.37 to 3.50 and 2 at 4.05 Å) [2 more Cl at 4.42 Å]", "Bi": "7 Cl (6 at 2.58 to 2.92 and 1 at 3.29 Å)", "Cu": "2 Cl at 2.08 Å (180° apart)", "Cl1": "1 Cu at 2.08 Å, 1 Bi at 2.92 Å (Cu–Cl–Bi 113°) and 1 Cs at 3.37 Å", "Cl2": "2 Bi at 2.58 and 3.29 Å and 1 Cs at 3.50 Å", "Cl3": "2 Bi at 2.78 and 2.80 Å (100° apart) and 2 Cs at 3.45 and 4.05 Å", "Cl4": "2 Bi at 2.75 and 2.76 Å (96° apart)"}, "lowest_mixture_of_other_formulas": [{"formula": "CsBi2Cl7", "space_group": "Pnma", "share_of_atoms": 0.833, "formation_energy_eV_per_atom": -1.507, "structure_is_by_analogy": true}, {"formula": "Cu3Cl4", "space_group": "I-42m", "share_of_atoms": 0.146, "formation_energy_eV_per_atom": -0.725, "structure_is_from": "OQMD"}, {"formula": "Cu", "share_of_atoms": 0.021}], "energy_above_that_mixture_meV_per_atom": 86}, "structure": {"cell": {"a": 5.525, "b": 8.237, "c": 8.574, "alpha": 102.64, "beta": 104.91, "gamma": 90.61}, "sites": [["Cs", "1a", 0, 0, 0], ["Bi", "2i", 0.4443, 0.7381, 0.4735], ["Cu", "1c", 0, 0.5, 0], ["Cl", "2i", -0.0127, 0.6917, 0.2007], ["Cl", "2i", 0.0748, 0.2342, 0.405], ["Cl", "2i", 0.456, 0.0341, 0.7055], ["Cl", "2i", 0.4776, 0.5632, 0.7163]], "relaxed_in": "r²SCAN+rVV10", "before_relaxation": {"source": "a calculated one from the Alexandria database", "space_group": "P-1", "cell": {"a": 6.839, "b": 8.432, "c": 8.936, "alpha": 102.53, "beta": 112.37, "gamma": 90.74}, "sites": [["Cs", "1a", 0, 0, 0], ["Bi", "2i", 0.4952, 0.7399, 0.4728], ["Cu", "1c", 0, 0.5, 0], ["Cl", "2i", 0.0465, 0.688, 0.2124], ["Cl", "2i", 0.1027, 0.2277, 0.3974], ["Cl", "2i", 0.4679, 0.007, 0.6942], ["Cl", "2i", 0.4748, 0.5818, 0.6974]]}}, "notes_on_the_results": {"notes": ["DFT reaches this structure both by itself and after a learned potential has taken the relaxation's first steps. No distortion of lower symmetry was looked for, except any that an order of spins or orbitals brings, so the crystal may be unstable against one.", "The crystal's relaxation moved far from the starting structure.", "Through its 7 Cl, Bi shares edges with 2 Bi, and corners with 2 Bi. That count leaves out Cs and Cu.", "The crystal's strongest bonds, judged by their lengths, formed layers before its relaxation, and now form a three-dimensional network. A bond that joins them, Cs–Cl, has shortened from 4.94 to 4.05 Å.", "No moments survive from a start with parallel spins.", "The band gap is indirect, from the zone-boundary point k = (0, 0.5, 0) to the zone-boundary point k = (0, 0, 0.5). The least direct gap lies at the zone-boundary point k = (0, 0, 0.5). Here k is in the reciprocal axes of the conventional cell."], "on_the_method": {"known_error": "On compounds with a large volume per atom in our tests, it missed measured formation enthalpies by 0.06 eV per atom and volumes by 1.7% on average. Its competing phases and elements may have used any of our builds. Put on one zero, their energies agreed within 0.13 meV per atom in nine of ten, but about one magnetic run in fifty ended in another state."}}, "run_times": {"relaxation_and_ground_state": ["The learned potential PET-MAD, first guess at the structure, which DFT may not use (12 atoms): 10 s on 4 vCPUs (AMD EPYC).", "r²SCAN+rVV10 single point, 2 runs (12 atoms, 36 k-points, spin-polarised): 12 to 16 s each on 16 vCPUs (Intel Xeon).", "r²SCAN+rVV10 single point (12 atoms, 16 k-points): 16 s on 4 vCPUs (Intel Xeon).", "r²SCAN+rVV10 relaxation, 5 runs (12 atoms): from 3 s (16 k-points, 2 steps) to 26 s (112 k-points, 2 steps) on 16 vCPUs, summing to 76 s.", "r²SCAN+rVV10 single point with band energies, 2 runs (12 atoms, 36 k-points): 10 s (bands at 51 k-points) and 12 s (bands at 104 k-points) on 16 vCPUs (Intel Xeon).", "r²SCAN+rVV10+SOC single point with band energies, 2 runs (12 atoms, 16 k-points): 14 s (bands at 12 k-points) and 14 s (with a search for the band edges over many further k-points) on 16 vCPUs (Intel Xeon).", "Together these used 43 vCPU-minutes."]}}